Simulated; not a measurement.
{"formula": "MoNiSi", "space_group": "Pnma", "property": "orbital make-up of the electronic states", "method": {"name": "r²SCAN, with Löwdin's projections of the states", "program": "our DFT code", "known_error": "In our tests on 61 crystals, our DFT code and VASP agreed within 0.05 eV on a centre and 1 point on a share nine times in ten, but another choice of orbitals often changes a share by 10 to 60% of itself, and typically moves a centre by 0.1 eV, or by 0.3 for an early metal's d and 0.7 for a metal's p."}, "notes": ["Our DFT code projects the states on free atoms' orbitals, made orthogonal by Löwdin's method, and our own script averages over energy, so counts and shares are approximate.", "A shell's centre is the mean energy of the middle 80% of its filled states, over all its element's atoms, and its marks are the means around their 10% and 90% points. Its count includes its share of the bonds, so a formally empty shell has one too.", "Energies are from the Fermi level, and states are counted down to −12 eV, or −17 for Mo 4d and Si 3p. A shell may have gaps between its marks, so its centre is a mean and needn't be a level. Weight in a distant band can pull a mark far out, and the centre too.", "Densities of states are of both spins, and are converged to about 5%, except beside narrow peaks and in dips. Those at the Fermi level are averaged over about 0.1 eV, so beside a steep edge they take in its tail.", "The rest of the states lies in shells that aren't named, such as most elements' outer s, or in no orbital, as between the atoms. Most metals' empty p shells aren't projected on, so their neighbours' counts and shares take in part of that weight."], "values": {"filled_shells": {"Mo 4d": {"electrons_per_atom": 5.4, "centre_eV": -2.95, "lower_mark_eV": -6.4, "upper_mark_eV": -0.5}, "Ni 3d": {"electrons_per_atom": 8.9, "centre_eV": -2.62, "lower_mark_eV": -4.5, "upper_mark_eV": -1.0}, "Si 3p": {"electrons_per_atom": 2.9, "centre_eV": -4.5, "lower_mark_eV": -6.7, "upper_mark_eV": -1.9}}, "states_at_the_fermi_level_per_eV_per_atom": 0.55, "mean_states_per_eV_per_atom_in_ranges_from_the_fermi_level": {"−1.5 to 0 eV": 0.73, "−0.3 to 0 eV": 0.81, "0 to 0.3 eV": 0.49, "0 to 1.5 eV": 0.68}, "shares_at_the_fermi_level_percent": {"Mo 4d": 60, "Ni 3d": 30, "Si 3p": 6, "the rest": 4}, "states_at_the_fermi_level_per_eV_per_atom_of_its_element": {"Mo 4d": 0.98, "Ni 3d": 0.5, "Si 3p": 0.098}}, "structure": {"cell": {"a": 6.008, "b": 3.581, "c": 7.001}, "sites": [["Mo", "4c", 0.0214, 0.25, 0.17], ["Ni", "4c", 0.1512, 0.25, 0.5658], ["Si", "4c", 0.2779, 0.25, 0.8776]], "relaxed_in": "r²SCAN", "starting_structure": "a calculated one from the Open Quantum Materials Database"}, "ground_state": {"method": "r²SCAN", "program": "our DFT code", "energy_above_hull_meV_per_atom": 29, "magnetic_order": "none"}, "notes_on_the_results": {"notes": ["Within 1.5 eV of the Fermi level the density of states, per eV and atom and averaged over about 0.1 eV, is highest (1.10) at −1.45 eV. Within 1.5 eV of the Fermi level it is lowest (0.34) at −0.95 eV.", "The remaining notes are on the crystal's structure and ground state.", "The crystal lies 29 meV per atom above another structure of this formula, one from our own calculations in space group Cmcm."]}, "run_times": {"this_property": ["Our DFT code, r²SCAN single point with density of states (12 atoms, 300 k-points, 1,980-point k-mesh for the density of states): 24 s on 16 vCPUs (AMD EPYC)."]}}